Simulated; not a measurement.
{"formula": "SmNbO4", "space_group": "C2/c", "property": "the electronic and static permittivities, Born charges and optical vibrations at Γ", "method": {"name": "the dielectric response, starting from the crystal as relaxed in PBEsol", "program": "our DFT code", "run_in": "PBEsol", "as_run": ["Our DFT code calculated the response to a field and the vibrations at Γ by perturbation theory in PBEsol, for the relaxed crystal."], "by_quantity": ["birefringence: PBEsol, of the electrons alone, at long wavelengths; in size", "refractive index: PBEsol, of the electrons alone, at long wavelengths"], "in_general": "Perturbation theory gives the electronic permittivity and, except in most magnets, the Born charges. Where it can't take the ground state's functional, another stands in. Harmonic vibrations give the ions' part. Against measurements, r²SCAN's electronic permittivity was typically 5% off (HSE06's 2%), at worst 31% high or 66% low, and the top frequency 3%. Across 120 crystals, r²SCAN's static permittivity was typically 4% off below 20, and 21% above. Our DFT code gives the electrons' response and force constants. A repeat uses VASP. Our own scripts take slopes where runs give only forces or Berry phases, impose symmetry and sum rules, find the modes, and apply Gonze and Lee's formulas.", "caveats": ["Our PAW files hold the 4f electrons of Sm in the core, as those of a trivalent ion, so its 4f moments and levels are left out unless a method treats that shell by name."]}, "notes": ["Our DFT code calculated the response to a field and the vibrations at Γ by perturbation theory in PBEsol, for the relaxed crystal."], "structure": {"cell": {"a": 7.106, "b": 11.118, "c": 5.106, "beta": 130.97}, "sites": [["Sm", "4e", 0, 0.1295, 0.25], ["Nb", "4e", 0, 0.6036, 0.25], ["O", "8f", 0.1537, 0.2915, 0.6592], ["O", "8f", 0.2422, 0.4684, 0.2004]], "relaxed_in": "PBEsol", "starting_structure": "a calculated one from the Materials Project"}, "values": {"electronic_permittivity": 4.91, "static_permittivity": 20.9, "refractive_index": 2.217, "birefringence": 0.127, "lowest_optical_vibration_at_Γ_in_cm⁻¹": 117, "highest_vibration_at_Γ_without_the_longitudinal_shift_in_cm⁻¹": 797, "highest_vibration_at_Γ_with_the_longitudinal_shift_in_cm⁻¹": 823}, "notes_on_the_results": {"notes": ["Electronic permittivity ε∞, with the ions held: 4.71 along b, and from 4.75 to 5.28 in the plane of a and c, with a mean of 4.91. Well below the gap and above the vibrations, the mean gives a refractive index of 2.217, and the birefringence is 0.127.", "Born charges in e, as means over directions: Sm +4.40 (principal values +4.04, +4.36 and +4.81), Nb +5.48 (principal values +4.60, +5.26 and +6.58), O1 −2.46 (principal values −4.21, −1.94 and −1.24), O2 −2.48 (principal values −3.77, −1.89 and −1.77).", "Static permittivity, with the ions free and the cell held: 13.6 along b, and from 15.3 to 33.9 in the plane of a and c, with a mean of 20.9. Of the 16.0 that the ions add to the mean, 7.40 comes from the vibration at 139 cm⁻¹ (kinetic energy 82% O and 11% Nb), 1.76 from that at 171 cm⁻¹ (87% O and 13% Sm) and 1.46 from that at 244 cm⁻¹ (91% O). The polar vibrations' mean frequency, weighted by what each adds and taken over inverse squares, is 175 cm⁻¹.", "Optical vibrations at Γ, without the longitudinal shift, run from 117 to 797 cm⁻¹, and number 33. The lowest one's kinetic energy is 78% Sm and 18% Nb, and the highest one's 95% O. With the field that a long polar wave brings, the highest frequency in any direction is 823 cm⁻¹, and that vibration's kinetic energy is 81% O and 18% Nb."]}, "run_times": {"this_calculation": ["Our DFT code, PBEsol DFPT Γ-point phonons, permittivity and Born charges with their ground state (12 atoms, 60 k-points, 72-point k-mesh for the field's response in a reduced basis): 95 s on 16 vCPUs (AMD EPYC)."]}}